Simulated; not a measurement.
{"formula": "CaMn(SeO4)2", "space_group": "I-4m2", "property": "band gap", "method": {"name": "HSE06, without phonons or spin–orbit coupling", "program": "dft", "known_error": "We have no test on such salts of divalent manganese, and in our tests on ten ionic halides without moments, to which it gave 4 to 6 eV, HSE06 was 1.1 to 2.6 eV narrower than the measured band gap."}, "notes": ["Whether the gap is direct is judged in the zone of the magnetic cell, which is twice as large as the crystal's primitive cell and folds its bands.", "Excitations within a partly filled d shell can absorb light far below this gap.", "The remaining notes are on the crystal's structure and ground state.", "r²SCAN+U can choose the wrong magnetic order, or give one to a crystal that really has none."], "values": {"band_gap_eV": 4.95, "gap_type": "indirect", "least_direct_gap_eV": 5.05, "sizes_of_the_largest_moments_within_atomic_spheres_μB": {"Mn": 4.45}}, "structure": {"cell": {"a": 7.098, "c": 6.198}, "sites": [["Ca", "2a", 0, 0, 0], ["Mn", "2c", 0, 0.5, 0.25], ["Se", "2b", 0, 0, 0.5], ["Se", "2d", 0, 0.5, 0.75], ["O", "8i", 0.1825, 0, 0.6647], ["O", "8i", 0.3224, 0, 0.0802]], "relaxed_in": "r²SCAN+U (U = 1.7 eV on Mn)", "starting_structure": "a calculated one from the Alexandria database"}, "ground_state": {"method": "r²SCAN+U", "program": "dft", "energy_above_hull_meV_per_atom": 65, "band_gap_eV": 3.77, "magnetic_order": "antiferromagnetic"}, "run_times": {"this_property": ["HSE06 single point with band energies (24 atoms, 18 k-points, bands at 5 k-points, spin-polarised): 66 s on 16 vCPUs (AMD EPYC)."]}}